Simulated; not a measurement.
{"formula": "TaNi6Cu", "space_group": "P-6m2", "property": "electric field gradients and quadrupole couplings", "method": {"name": "r²SCAN", "program": "our DFT code", "known_error": "In our tests on 74 crystals, 83 quadrupole couplings of various elements lay typically 10% from the measured ones, and within 25% four times in five, though small ones can be far off."}, "notes": ["The gradients are for atoms at rest. Vzz is the tensor's principal value of largest size. A coupling is the size of eQVzz/h, for the isotope's tabulated quadrupole moment Q (Stone, IAEA, INDC(NDS)-0833, 2021). A site's number counts its element's sites in the structure's order.", "Spin–orbit coupling is left out, which can move the gradients at and beside Ta. In our tests it moved some heavy elements' by next to nothing, and Bi's in Bi₂Se₃ by over half."], "caution": "Some of these results are doubtful; see the notes after them.", "values": {"sites": {"Ta": {"Vzz_1e21_V_per_m2": -2.92, "asymmetry": 0.0, "isotope": "181Ta", "quadrupole_coupling_size_MHz": 224, "highest_NQR_line_MHz": 48.0}, "Ni1": {"Vzz_1e21_V_per_m2": 3.7, "asymmetry": 0.22, "isotope": "61Ni", "quadrupole_coupling_size_MHz": 14.5, "highest_NQR_line_MHz": 7.3}, "Ni2": {"Vzz_1e21_V_per_m2": -2.62, "asymmetry": 0.16, "isotope": "61Ni", "quadrupole_coupling_size_MHz": 10.3, "highest_NQR_line_MHz": 5.15}, "Cu": {"Vzz_1e21_V_per_m2": 1.14, "asymmetry": 0.0, "Vzz_axis": "along c", "isotope": "63Cu", "quadrupole_coupling_size_MHz": 6.08, "highest_NQR_line_MHz": 3.04}}}, "structure": {"cell": {"a": 5.082, "c": 4.065}, "sites": [["Ta", "1a", 0, 0, 0], ["Ni", "3j", 0.4996, 0.5004, 0], ["Ni", "3k", 0.8273, 0.1727, 0.5], ["Cu", "1d", "1/3", "2/3", 0.5]], "relaxed_in": "r²SCAN", "starting_structure": "a calculated one from the Alexandria database"}, "ground_state": {"method": "r²SCAN", "program": "our DFT code", "energy_above_hull_meV_per_atom": 70, "magnetic_order": "none"}, "notes_on_the_results": {"notes": ["By Löwdin's projections, Cu's d orbitals hold 9.73 electrons, and dxy + dx²−y² − (dxz + dyz)/2 − dz² is +0.02, with z along the axis of Vzz. These counts move charge from anions to cations, so they compare only between sites with like neighbours, and to about 0.03 electron. A positive imbalance makes Vzz more positive, but uneven p orbitals, which aren't counted, often outweigh it.", "The gradient at Ni1 and Ni2 is less sure than the known error says. In our repeats of gradients over 0.3 × 10²¹ V/m² that passed our other checks, our DFT code's and VASP's sizes differed by over a quarter at 17 of 48 sites of Ni and 12 of 44 of Ir, against 4% of all others.", "At Ta, Ni1 and Ni2, a coarser mesh of k-points may change the gradient by up to a quarter, or by 0.04 × 10²¹ V/m² where it is small."]}, "run_times": {"this_property": ["Our DFT code, r²SCAN single point with electric field gradients (8 atoms, 5,120 k-points): 25 s on 16 vCPUs (AMD EPYC).", "Our DFT code, r²SCAN single point with electric field gradients (8 atoms, 2,704 k-points): 72 s on 4 vCPUs (Intel Xeon).", "Our DFT code, r²SCAN single point (8 atoms, 1,200 k-points): 42 s on 4 vCPUs (Intel Xeon).", "Together these used 14 vCPU-minutes."]}}